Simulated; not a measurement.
{"formula": "LiYCdCl6", "space_group": "P-31c", "property": "band gap", "method": {"name": "HSE06, without phonons or spin–orbit coupling, but for the values that name the coupling", "program": "dft"}, "structure": {"cell": {"a": 6.561, "c": 11.666}, "sites": [["Li", "2b", 0, 0, 0], ["Y", "2c", "1/3", "2/3", 0.25], ["Cd", "2d", "2/3", "1/3", 0.25], ["Cl", "12i", -0.001, 0.3343, 0.1233]], "relaxed_in": "r²SCAN+rVV10", "starting_structure": "a calculated one from the Alexandria database"}, "values": {"band_gap_eV": 5.67, "gap_type": "direct", "valence_top_at": "Γ", "conduction_bottom_at": "Γ", "least_direct_gap_eV": 5.67, "band_gap_with_spin_orbit_eV": 5.66}, "ground_state": {"method": "r²SCAN+rVV10", "program": "dft", "energy_above_hull_meV_per_atom": 28, "band_gap_eV": 4.85, "magnetic_order": "none"}, "notes_on_the_results": {"notes": ["The gap with spin–orbit coupling is HSE06's, less the 0.01 eV that the coupling takes from the gap in r²SCAN on this structure."], "on_the_method": {"known_error": "In our tests on ten ionic halides to which it gave 4 to 6 eV, HSE06 was 1.1 to 2.6 eV narrower than the measured band gap."}}, "run_times": {"this_property": ["HSE06 single point with band energies (18 atoms, 18 k-points, bands at 3 k-points): 30 s on 16 vCPUs (Intel Xeon).", "r²SCAN single point, 2 runs (18 atoms): 15 s (32 k-points) and 31 s (144 k-points) on 4 vCPUs (Intel Xeon).", "r²SCAN single point with band energies (18 atoms, 32 k-points, bands at 30 k-points): 13 s on 16 vCPUs (Intel Xeon).", "r²SCAN single point with band energies (18 atoms, 32 k-points, bands at 11 k-points): 20 s on 4 vCPUs (Intel Xeon).", "r²SCAN+SOC single point with band energies (18 atoms, 32 k-points, with a search for the band edges over many further k-points): 12 s on 16 vCPUs (Intel Xeon).", "Together these used 19 vCPU-minutes.", "Of these, the runs added for a study of the band edges with spin–orbit coupling (methods run: r²SCAN, r²SCAN+SOC) used 11 vCPU-minutes.", "A calculation may also rest on runs that weren't added for it."]}}